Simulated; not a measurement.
{"material": "amorphous Ta₂O₅ on monolayer MoSe₂", "family": "amorphous insulators on monolayer channels", "design": {"channel": "MoSe2", "host": "Ta", "guest": null, "share": 0.5, "nitrogen": 0}, "what": "one periodic stack of amorphous Ta₂O₅ and monolayer MoSe₂, with two interfaces", "formula": "Mo12Ta34H8O89Se24", "method": "A stack is periodic, with one perfect trigonal prismatic sheet of 12 formula units between the two faces of a film of the insulator. The film was melted and quenched alone by the learned potential PET-MAD, with every mass set to 25 u, and four hydrogens on each face, which extra anions balance (two H₂O in an oxide). Restraints kept it within 21 Å, the anions apart, and each hydrogen on an anion near its face. That potential, with D3's dispersion, laid the sheet on the film and set the stack's height. Then r²SCAN+rVV10 relaxed its atoms for up to about eight steps at Γ, and r²SCAN at one other k-point lined up the sheet and the film's middle by the potentials at their atoms. The insulator's edges are medians over 6 cells of the glass alone, which PET-MAD quenched and r²SCAN relaxed. They are from PBE0 with 1/ε∞ of exact exchange, in one snapshot of PET-MAD's zero-point and 300 K vibrations. The sheet is cut from the 2H crystal, as r²SCAN+rVV10 relaxes that. Its edges are the free sheet's in HSE06, each moved as spin–orbit coupling moves r²SCAN's. The code is our DFT code, but for the crystal, the spin–orbit shifts and the glass's ε∞, which are VASP's.", "check_against_measurements": {"summary": "This method failed its check, against 20 barriers for holes by photoemission on MoS₂ and WS₂ of one or more layers. A change of insulator was 1.31 eV off (root mean square), where 0.5 was allowed and predicting no change gives 1.28. The values were 1.0 eV off, and the worst, one each of TiO₂ and ZnO, 2.5 eV. Three changes of channel on silica were 0.95 eV off, against 0.57. Six conduction edges by internal photoemission were from 0.4 eV too low to 1.4 eV too high. These figures are from before hydrogen was tethered to the anions in the melt. The channel's gap, which the barrier for electrons subtracts, is unchecked, as are the density, the permittivity and the bonds.", "properties": {}}, "caveats": ["The barriers rest on the dipoles of the film's faces, which the potential and the assumed amount of hydrogen set, and the standard errors leave that out. The potential feels no long-range field, and nothing keeps a film unpolarised. So a stack's barriers are for the film's middle, between faces whose own can differ by 2 eV. An insulator that is grown on a sheet may meet it quite differently, and its screening of the sheet's gap isn't included.", "A stack has a gap if r²SCAN gives it over 0.3 eV at its one k-point. The others are averaged in, and the mean is unsound if they are the majority.", "By our own rule, a cell is partly crystallised if its cations' strongest Bragg peak is over half a perfect crystal's. Glassy ones have 0.15 to 0.4 of it, and some lie between.", "The hybrid's gaps of these glasses can miss those of real films by about 2 eV either way. Silica's is 9.9 eV against a measured 8.9 (Afanas'ev and Stesmans, 2000).", "The quick quench leaves defects in some films, such as molecules of water, or silicon with under four anions."], "this_stack": {"electron_barrier_ev": 1.021, "hole_barrier_ev": 2.859, "r2scan_gap_at_one_k_point_ev": 1.977}, "mean_of_all_stacks": {"electron_barrier_ev": 0.66, "hole_barrier_ev": 3.221, "percent_with_a_gap": 100.0}, "partly_crystallised": false, "strongest_bragg_peak_of_the_cations": 0.306, "closest_pair_across_without_hydrogen": {"atoms": "Se–O", "angstrom": 2.92}, "hydrogens_on_no_anion": 0, "oxygens_with_two_or_more_hydrogens": 0, "quench_ps": 14.7, "structure_from_learned_potential": {"lattice_angstrom": [[11.46, 0.0, 0.0], [-5.73, 9.924, 0.0], [0.0, 0.0, 25.393]], "sites_fractional": [["Mo", 0.1678, 0.6483, 0.0586], ["Se", 0.8358, 0.3151, 0.9936], ["Se", 0.8349, 0.3154, 0.1246], ["Mo", 0.3367, 0.982, 0.0587], ["Se", 0.0009, 0.6475, 0.9935], ["Se", 0.0014, 0.6485, 0.1238], ["Mo", 0.1699, 0.1492, 0.0586], ["Se", 0.8336, 0.8139, 0.9938], ["Se", 0.835, 0.8148, 0.1242], ["Mo", 0.3351, 0.4826, 0.0587], ["Se", 0.0027, 0.1503, 0.9951], ["Se", 0.0026, 0.1477, 0.1233], ["Mo", 0.5019, 0.8155, 0.0587], ["Se", 0.1676, 0.4816, 0.9939], ["Se", 0.169, 0.483, 0.1243], ["Mo", 0.5021, 0.3156, 0.0588], ["Se", 0.17, 0.9811, 0.9943], ["Se", 0.1685, 0.9814, 0.1238], ["Mo", 0.6682, 0.6482, 0.0591], ["Se", 0.3355, 0.3161, 0.9934], ["Se", 0.3352, 0.316, 0.1239], ["Mo", 0.8351, 0.981, 0.0589], ["Se", 0.5023, 0.6492, 0.9935], ["Se", 0.5013, 0.6492, 0.124], ["Mo", 0.6692, 0.1492, 0.0591], ["Se", 0.3353, 0.8152, 0.9935], ["Se", 0.3343, 0.8149, 0.1231], ["Mo", 0.8348, 0.4813, 0.0589], ["Se", 0.503, 0.1493, 0.9936], ["Se", 0.5021, 0.149, 0.124], ["Mo", 0.0006, 0.8139, 0.0586], ["Se", 0.6686, 0.4819, 0.9938], ["Se", 0.6683, 0.4818, 0.124], ["Mo", 0.0018, 0.3164, 0.0596], ["Se", 0.67, 0.9827, 0.994], ["Se", 0.6685, 0.9821, 0.1242], ["O", 0.0485, 0.2036, 0.5093], ["Ta", 0.8611, 0.7092, 0.3541], ["O", 0.6787, 0.4771, 0.7496], ["Ta", 0.4298, 0.5797, 0.6992], ["O", 0.2611, 0.161, 0.8564], ["O", 0.5297, 0.9376, 0.338], ["O", 0.3875, 0.1701, 0.6238], ["O", 0.4402, 0.4082, 0.3428], ["O", 0.0693, 0.3394, 0.8068], ["Ta", 0.0874, 0.3296, 0.4582], ["O", 0.2101, 0.8781, 0.6531], ["Ta", 0.506, 0.6822, 0.5725], ["O", 0.3571, 0.3846, 0.6555], ["Ta", 0.0531, 0.5514, 0.5334], ["O", 0.0093, 0.9923, 0.9038], ["Ta", 0.7613, 0.4274, 0.5821], ["O", 0.1581, 0.477, 0.5081], ["O", 0.6438, 0.2163, 0.7281], ["O", 0.1684, 0.7032, 0.5703], ["O", 0.5186, 0.7492, 0.7285], ["O", 0.119, 0.0497, 0.4659], ["O", 0.0025, 0.251, 0.2351], ["O", 0.0052, 0.0706, 0.6757], ["Ta", 0.7335, 0.2692, 0.4545], ["Ta", 0.9805, 0.2256, 0.3086], ["O", 0.36, 0.9978, 0.7707], ["O", 0.7348, 0.3997, 0.4066], ["O", 0.7758, 0.5115, 0.6522], ["O", 0.4566, 0.787, 0.5347], ["O", 0.242, 0.3286, 0.4253], ["O", 0.7191, 0.5413, 0.3266], ["Ta", 0.0219, 0.4731, 0.7008], ["O", 0.4933, 0.2547, 0.8068], ["O", 0.4059, 0.491, 0.5568], ["O", 0.7794, 0.82, 0.7127], ["O", 0.9868, 0.7492, 0.8617], ["O", 0.6764, 0.1495, 0.395], ["O", 0.0551, 0.0997, 0.3123], ["Ta", 0.5947, 0.7209, 0.4434], ["Ta", 0.7736, 0.6296, 0.7027], ["O", 0.1675, 0.3707, 0.3231], ["O", 0.8638, 0.2983, 0.3175], ["O", 0.3383, 0.7263, 0.8236], ["O", 0.992, 0.6694, 0.3738], ["Ta", 0.3104, 0.1266, 0.785], ["Ta", 0.8914, 0.1961, 0.822], ["O", 0.1118, 0.9213, 0.5656], ["Ta", 0.3726, 0.0029, 0.621], ["O", 0.7491, 0.0197, 0.6613], ["Ta", 0.8355, 0.9209, 0.644], ["O", 0.4278, 0.5859, 0.4244], ["O", 0.6807, 0.2435, 0.6099], ["O", 0.8017, 0.0581, 0.3122], ["O", 0.2508, 0.1103, 0.3804], ["O", 0.16, 0.5089, 0.4027], ["O", 0.6861, 0.7873, 0.8226], ["O", 0.9004, 0.4519, 0.7573], ["O", 0.4203, 0.8359, 0.2376], ["O", 0.5083, 0.006, 0.66], ["O", 0.3327, 0.4926, 0.7617], ["O", 0.0331, 0.6078, 0.6581], ["O", 0.2719, 0.9277, 0.8694], ["O", 0.3925, 0.639, 0.6343], ["O", 0.9248, 0.9874, 0.5757], ["O", 0.6704, 0.7866, 0.6086], ["O", 0.911, 0.7797, 0.6455], ["O", 0.1718, 0.5814, 0.7423], ["Ta", 0.149, 0.6649, 0.4077], ["O", 0.3028, 0.7868, 0.4446], ["O", 0.579, 0.8752, 0.4448], ["O", 0.3136, 0.2101, 0.5239], ["Ta", 0.3217, 0.4617, 0.3655], ["O", 0.0766, 0.5659, 0.8384], ["O", 0.0295, 0.6109, 0.467], ["Ta", 0.6869, 0.1308, 0.3214], ["Ta", 0.9415, 0.5996, 0.8149], ["O", 0.9243, 0.4066, 0.574], ["Ta", 0.0513, 0.7606, 0.6107], ["Ta", 0.7006, 0.159, 0.6687], ["O", 0.7793, 0.4742, 0.843], ["O", 0.6221, 0.0996, 0.4932], ["O", 0.1194, 0.9818, 0.7955], ["O", 0.2309, 0.7492, 0.3377], ["Ta", 0.4132, 0.9093, 0.8264], ["Ta", 0.3948, 0.787, 0.3091], ["O", 0.8418, 0.0589, 0.7726], ["O", 0.1227, 0.3705, 0.6838], ["O", 0.9009, 0.7849, 0.2859], ["O", 0.8786, 0.293, 0.68], ["Ta", 0.0694, 0.0713, 0.3828], ["O", 0.5179, 0.9799, 0.8894], ["Ta", 0.5942, 0.3777, 0.3602], ["O", 0.2945, 0.4983, 0.8731], ["O", 0.581, 0.4117, 0.5826], ["Ta", 0.165, 0.2375, 0.6747], ["O", 0.1774, 0.2059, 0.5999], ["O", 0.9175, 0.6883, 0.7542], ["Ta", 0.4634, 0.93, 0.4867], ["O", 0.5828, 0.2429, 0.3193], ["Ta", 0.2178, 0.5256, 0.8107], ["O", 0.5731, 0.9556, 0.7897], ["O", 0.9143, 0.3243, 0.4601], ["O", 0.3956, 0.9652, 0.5523], ["O", 0.6233, 0.6868, 0.5111], ["O", 0.889, 0.1232, 0.884], ["O", 0.9932, 0.1876, 0.3967], ["O", 0.9515, 0.8895, 0.3848], ["O", 0.26, 0.1983, 0.7297], ["Ta", 0.6823, 0.8745, 0.7675], ["Ta", 0.0946, 0.0723, 0.5416], ["Ta", 0.1088, 0.9335, 0.8652], ["O", 0.6148, 0.0951, 0.2481], ["O", 0.7151, 0.701, 0.3998], ["O", 0.5895, 0.5818, 0.6868], ["Ta", 0.3974, 0.3351, 0.5868], ["O", 0.4871, 0.3071, 0.4269], ["Ta", 0.6766, 0.3342, 0.7865], ["O", 0.3831, 0.0362, 0.4563], ["O", 0.9135, 0.617, 0.5631], ["O", 0.7535, 0.2379, 0.8254], ["O", 0.4033, 0.6325, 0.3234], ["Ta", 0.3288, 0.1592, 0.4498], ["O", 0.716, 0.3719, 0.511], ["H", 0.5745, 0.1479, 0.2378], ["H", 0.4936, 0.9313, 0.2321], ["H", 0.8559, 0.7325, 0.2552], ["H", 0.0646, 0.2318, 0.2168], ["H", 0.9591, 0.0424, 0.8963], ["H", 0.332, 0.22, 0.8801], ["H", 0.6128, 0.0106, 0.8871], ["H", 0.3752, 0.5653, 0.8903]]}, "structure_after_r2scan": {"lattice_angstrom": [[11.46, 0.0, 0.0], [-5.73, 9.924, 0.0], [0.0, 0.0, 25.393]], "sites_fractional": [["Mo", 0.1689, 0.631, 0.0525], ["Se", 0.8365, 0.2978, 0.9877], ["Se", 0.8337, 0.2969, 0.1193], ["Mo", 0.3366, 0.9635, 0.0509], ["Se", 0.0005, 0.628, 0.9871], ["Se", 0.0021, 0.6311, 0.118], ["Mo", 0.1702, 0.1316, 0.0526], ["Se", 0.8324, 0.7958, 0.9875], ["Se", 0.836, 0.7958, 0.1187], ["Mo", 0.3346, 0.4642, 0.0529], ["Se", 0.003, 0.1342, 0.99], ["Se", 0.0044, 0.1305, 0.1186], ["Mo", 0.5024, 0.798, 0.0522], ["Se", 0.1667, 0.4628, 0.9877], ["Se", 0.17, 0.4665, 0.1191], ["Mo", 0.5022, 0.2973, 0.0529], ["Se", 0.1683, 0.9637, 0.9863], ["Se", 0.1697, 0.9627, 0.1166], ["Mo", 0.6684, 0.6298, 0.0533], ["Se", 0.3367, 0.2991, 0.9874], ["Se", 0.3356, 0.2976, 0.1183], ["Mo", 0.8359, 0.9632, 0.0538], ["Se", 0.5023, 0.6304, 0.9875], ["Se", 0.5014, 0.6314, 0.1182], ["Mo", 0.6696, 0.1309, 0.0528], ["Se", 0.3356, 0.7954, 0.9859], ["Se", 0.3357, 0.7985, 0.1169], ["Mo", 0.8346, 0.463, 0.0532], ["Se", 0.5047, 0.1327, 0.9866], ["Se", 0.5009, 0.1288, 0.1176], ["Mo", 0.0004, 0.7958, 0.0519], ["Se", 0.6688, 0.4638, 0.9874], ["Se", 0.6681, 0.4631, 0.1188], ["Mo", 0.0019, 0.299, 0.0545], ["Se", 0.6719, 0.9646, 0.9878], ["Se", 0.6681, 0.9637, 0.1186], ["O", 0.0513, 0.2104, 0.5112], ["Ta", 0.8587, 0.7201, 0.3563], ["O", 0.6783, 0.487, 0.7544], ["Ta", 0.4309, 0.5841, 0.7005], ["O", 0.2551, 0.1655, 0.8613], ["O", 0.5295, 0.9407, 0.338], ["O", 0.3883, 0.1743, 0.6274], ["O", 0.4384, 0.4135, 0.3449], ["O", 0.0774, 0.3493, 0.8087], ["Ta", 0.0849, 0.3347, 0.4599], ["O", 0.2092, 0.8828, 0.6551], ["Ta", 0.5082, 0.6882, 0.5745], ["O", 0.3577, 0.3879, 0.6575], ["Ta", 0.0518, 0.5538, 0.536], ["O", 0.9869, 0.9834, 0.8949], ["Ta", 0.7625, 0.4286, 0.5868], ["O", 0.1588, 0.4823, 0.5098], ["O", 0.644, 0.2325, 0.7297], ["O", 0.1677, 0.7084, 0.5716], ["O", 0.5218, 0.755, 0.7276], ["O", 0.1189, 0.054, 0.4688], ["O", 0.9931, 0.2471, 0.2349], ["O", 0.0092, 0.0716, 0.6769], ["Ta", 0.7301, 0.2716, 0.4573], ["Ta", 0.9791, 0.2291, 0.3082], ["O", 0.3656, 0.0094, 0.7654], ["O", 0.7329, 0.4048, 0.4105], ["O", 0.7775, 0.5151, 0.6562], ["O", 0.4576, 0.7937, 0.5379], ["O", 0.2348, 0.3261, 0.425], ["O", 0.7209, 0.5487, 0.3296], ["Ta", 0.0242, 0.4772, 0.7025], ["O", 0.4934, 0.2557, 0.8135], ["O", 0.4102, 0.4948, 0.5588], ["O", 0.782, 0.8225, 0.7152], ["O", 0.0034, 0.755, 0.8668], ["O", 0.6784, 0.1557, 0.3967], ["O", 0.0537, 0.1036, 0.3148], ["Ta", 0.587, 0.7242, 0.4445], ["Ta", 0.774, 0.6348, 0.706], ["O", 0.1654, 0.3742, 0.3232], ["O", 0.8631, 0.3017, 0.3181], ["O", 0.3448, 0.7389, 0.8175], ["O", 0.9885, 0.6791, 0.3773], ["Ta", 0.3079, 0.1244, 0.7899], ["Ta", 0.8972, 0.2085, 0.8226], ["O", 0.1097, 0.925, 0.568], ["Ta", 0.3734, 0.0076, 0.6242], ["O", 0.7496, 0.0195, 0.6693], ["Ta", 0.8393, 0.9259, 0.6466], ["O", 0.42, 0.5844, 0.4273], ["O", 0.6854, 0.2448, 0.6142], ["O", 0.8008, 0.0612, 0.3141], ["O", 0.2485, 0.1143, 0.3824], ["O", 0.1543, 0.511, 0.4043], ["O", 0.6785, 0.8047, 0.8232], ["O", 0.9093, 0.4638, 0.759], ["O", 0.4006, 0.8337, 0.2388], ["O", 0.51, 0.0091, 0.6622], ["O", 0.3414, 0.4982, 0.7639], ["O", 0.0357, 0.6157, 0.661], ["O", 0.2911, 0.9534, 0.8624], ["O", 0.3907, 0.6403, 0.6351], ["O", 0.9236, 0.9943, 0.5775], ["O", 0.6717, 0.7939, 0.6105], ["O", 0.9088, 0.7835, 0.6467], ["O", 0.1806, 0.5837, 0.7408], ["Ta", 0.1416, 0.667, 0.4107], ["O", 0.2914, 0.7856, 0.4505], ["O", 0.5666, 0.8763, 0.4451], ["O", 0.3147, 0.2137, 0.5259], ["Ta", 0.3187, 0.4663, 0.3664], ["O", 0.0853, 0.5752, 0.8382], ["O", 0.0201, 0.6072, 0.4696], ["Ta", 0.6861, 0.1337, 0.3229], ["Ta", 0.9477, 0.6088, 0.8172], ["O", 0.9291, 0.4115, 0.5794], ["Ta", 0.0514, 0.7637, 0.6131], ["Ta", 0.6995, 0.1611, 0.6746], ["O", 0.7856, 0.4838, 0.8454], ["O", 0.617, 0.1019, 0.4951], ["O", 0.1201, 0.9818, 0.7996], ["O", 0.2314, 0.7567, 0.3431], ["Ta", 0.4223, 0.9212, 0.822], ["Ta", 0.3899, 0.7912, 0.3106], ["O", 0.8496, 0.0704, 0.7741], ["O", 0.1226, 0.3689, 0.6866], ["O", 0.9004, 0.7971, 0.2888], ["O", 0.8789, 0.2943, 0.6851], ["Ta", 0.0681, 0.0804, 0.3856], ["O", 0.5294, 0.9786, 0.8846], ["Ta", 0.5948, 0.3853, 0.3632], ["O", 0.3113, 0.5203, 0.8729], ["O", 0.5821, 0.4117, 0.5865], ["Ta", 0.1697, 0.2399, 0.6786], ["O", 0.1803, 0.2082, 0.6025], ["O", 0.9196, 0.6968, 0.7576], ["Ta", 0.457, 0.9321, 0.4891], ["O", 0.583, 0.2499, 0.3232], ["Ta", 0.2258, 0.5354, 0.8114], ["O", 0.5791, 0.9753, 0.7802], ["O", 0.9104, 0.3245, 0.4644], ["O", 0.3919, 0.9699, 0.5549], ["O", 0.6218, 0.6935, 0.5117], ["O", 0.8877, 0.1336, 0.8845], ["O", 0.9885, 0.1936, 0.3985], ["O", 0.9468, 0.8986, 0.3888], ["O", 0.2601, 0.2027, 0.7353], ["Ta", 0.6858, 0.8886, 0.7656], ["Ta", 0.0948, 0.0774, 0.5444], ["Ta", 0.1136, 0.9417, 0.8709], ["O", 0.6144, 0.1043, 0.2503], ["O", 0.7074, 0.7088, 0.3997], ["O", 0.591, 0.5857, 0.6871], ["Ta", 0.398, 0.3383, 0.5886], ["O", 0.4859, 0.3122, 0.4296], ["Ta", 0.6733, 0.3411, 0.791], ["O", 0.3816, 0.0388, 0.4562], ["O", 0.9124, 0.618, 0.5664], ["O", 0.7568, 0.2476, 0.8252], ["O", 0.3988, 0.6364, 0.3254], ["Ta", 0.3269, 0.1624, 0.4512], ["O", 0.7197, 0.3746, 0.5153], ["H", 0.5748, 0.1568, 0.2387], ["H", 0.4749, 0.9246, 0.2302], ["H", 0.8643, 0.7505, 0.2561], ["H", 0.0332, 0.2141, 0.2099], ["H", 0.9442, 0.0425, 0.8931], ["H", 0.3263, 0.224, 0.885], ["H", 0.6218, 0.9982, 0.8848], ["H", 0.4015, 0.5725, 0.8864]]}, "definitions": "The barrier for holes is the channel's valence edge less the insulator's, and that for electrons is the insulator's conduction edge less the channel's. By our own rule, the glass's valence edge passes over one filled level for every 20 anions, which in oxides usually puts it 0.2 to 0.7 eV under the highest, and with nitrogen can put it further. Its conduction edge passes over up to as many empty levels that are spread over fewer than ten atoms.", "run_times": ["r²SCAN and HSE06 on the channel in our DFT code, 2 runs (3 to 12 atoms): 10 to 58 s each on 16 vCPUs (AMD EPYC).", "melt, quench and vibrations of the glass with PET-MAD, 6 runs (98 atoms): 900 to 1,981 s each on 4 vCPUs (AMD EPYC, Intel Xeon).", "r²SCAN relaxation of the glass in our DFT code, 6 runs (98 atoms): 135 to 507 s each on 16 vCPUs (AMD EPYC, Intel Xeon).", "levels of the glass in our DFT code, once with HSE06 and twice with dielectric-dependent PBE0, 6 runs (98 atoms): 205 to 414 s each on 16 vCPUs (AMD EPYC).", "melt and quench of the film with PET-MAD, 16 runs (131 atoms): 1,099 to 2,170 s each on 4 vCPUs (AMD EPYC, Intel Xeon).", "relaxation of the sheet on the film with PET-MAD and D3, 16 runs (167 atoms): 329 to 909 s each on 4 vCPUs (AMD EPYC, Intel Xeon).", "r²SCAN+rVV10 relaxation of the stack in our DFT code, 16 runs (167 atoms): 90 to 178 s each on 16 vCPUs (AMD EPYC)."]}